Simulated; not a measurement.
{"formula": "Hf3ZrPd2", "space_group": "P4mm", "property": "orbital make-up of the electronic states", "method": {"name": "r²SCAN, with Löwdin's projections of the states", "program": "our DFT code", "known_error": "In our tests on 61 crystals, our DFT code and VASP agreed within 0.05 eV on a centre and 1 point on a share nine times in ten, but another choice of orbitals often changes a share by 10 to 60% of itself, and typically moves a centre by 0.1 eV, or by 0.3 for an early metal's d and 0.7 for a metal's p."}, "notes": ["Our DFT code projects the states on free atoms' orbitals, made orthogonal by Löwdin's method, and our own script averages over energy, so counts and shares are approximate.", "A shell's centre is the mean energy of the middle 80% of its filled states, over all its element's atoms, and its marks are the means around their 10% and 90% points. Its count includes its share of the bonds, so a formally empty shell has one too.", "Energies are from the Fermi level, and states are counted down to −12 eV, or −17 for Hf 5d and Zr 4d. A shell may have gaps between its marks, so its centre is a mean and needn't be a level. Weight in a distant band can pull a mark far out, and the centre too.", "Densities of states are of both spins, and are converged to about 5%, except beside narrow peaks and in dips. Those at the Fermi level are averaged over about 0.1 eV, so beside a steep edge they take in its tail.", "The rest of the states lies in shells that aren't named, such as most elements' outer s, or in no orbital, as between the atoms. Most metals' empty p shells aren't projected on, so their neighbours' counts and shares take in part of that weight.", "These states are calculated without spin–orbit coupling, which would split Hf 5d."], "values": {"filled_shells": {"Hf 5d": {"electrons_per_atom": 3.0, "centre_eV": -1.87, "lower_mark_eV": -4.5, "upper_mark_eV": -0.4}, "Zr 4d": {"electrons_per_atom": 3.1, "centre_eV": -1.69, "lower_mark_eV": -4.2, "upper_mark_eV": -0.4}, "Pd 4d": {"electrons_per_atom": 9.2, "centre_eV": -3.9, "lower_mark_eV": -4.8, "upper_mark_eV": -2.3}}, "states_at_the_fermi_level_per_eV_per_atom": 0.58, "mean_states_per_eV_per_atom_in_ranges_from_the_fermi_level": {"−1.5 to 0 eV": 0.97, "−0.3 to 0 eV": 0.68, "0 to 0.3 eV": 0.64, "0 to 1.5 eV": 0.8}, "shares_at_the_fermi_level_percent": {"Hf 5d": 51, "Zr 4d": 19, "Pd 4d": 12, "the rest": 18}, "states_at_the_fermi_level_per_eV_per_atom_of_its_element": {"Hf 5d": 0.59, "Zr 4d": 0.66, "Pd 4d": 0.21}}, "structure": {"cell": {"a": 3.284, "c": 10.824}, "sites": [["Hf", "1a", 0, 0, 0], ["Hf", "1a", 0, 0, 0.3128], ["Hf", "1b", 0.5, 0.5, 0.4955], ["Zr", "1b", 0.5, 0.5, 0.8135], ["Pd", "1a", 0, 0, 0.6491], ["Pd", "1b", 0.5, 0.5, 0.1547]], "relaxed_in": "r²SCAN", "starting_structure": "a calculated one from the Open Quantum Materials Database"}, "ground_state": {"method": "r²SCAN", "program": "our DFT code", "energy_above_hull_meV_per_atom": 0, "magnetic_order": "none"}, "notes_on_the_results": {"notes": ["Within 1.5 eV of the Fermi level the density of states, per eV and atom and averaged over about 0.1 eV, is highest (2.15) at −0.90 eV. It stays above half of that from −1.08 to −0.73 eV. Within 1.5 eV of the Fermi level it is lowest (0.42) at +0.55 eV."]}, "run_times": {"this_property": ["Our DFT code, r²SCAN single point with density of states (6 atoms, 484 k-points, 2,400-point k-mesh for the density of states): 88 s on 4 vCPUs (AMD EPYC)."]}}